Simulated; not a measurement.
{"subject": "Segregation of Ti in place of Si to the (112)[1-10] symmetric tilt boundary of MoSi2 (C11b)", "series": ["Guests in place of Si at the (112)[1-10] symmetric tilt boundary of MoSi2 (C11b), in which the guest changes", "Ti in place of Si at the grain boundaries of MoSi2 (C11b), in which the boundary changes"], "method": "Plane-wave PAW r²SCAN, at a cutoff of 450 eV, with no spin–orbit coupling, zero-point energy or entropy. The periodic cell has 168 sites and one guest for every 0.82 nm² of the boundary, 9.1 Å from its images. Its size is fixed, and its second boundary, whose atoms are held, is 14.1 Å away. The learned potential PET-MAD proposed forms at the boundary from 36 starts. r²SCAN relaxed 4 of those forms, mostly the likeliest to be lowest. The perfect crystal, in a cell of 81 sites, was searched likewise. Throughout, the perfect crystal included, the guest replaces one Si atom. It may prefer another sort of site, which isn't compared here. A guest beside a vacancy wasn't tried, and a large one may lie lower there. Relaxations ran to 0.015 eV/Å, looser than the program's default, on 5 k-points with a Gaussian smearing of 0.25 eV. Each energy is a single point on 24 k-points, at a smearing of 0.15 eV, with a search for lower electronic states, extrapolated to no smearing. In those the program solves a few k-points and interpolates to the rest, which isn't its default, and the search's trials take a coarser mesh. The other cells' meshes are about as dense. The other methods are such single points on r²SCAN's lowest structures, scaled to their own volume of MoSi2: PBEsol (330 eV, lengths × 0.9978) and RPBE (330 eV, lengths × 1.0101). Neighbours are an element's atoms up to 1.25 times as far as its nearest. A segregation energy is a form's energy less that of the guest's lowest form in the perfect crystal, so a negative one means that the boundary binds it. Whether the guest would dissolve or precipitate isn't tested.", "known_errors": "In our tests on 6 cases in conducting compounds, twice the area moved the lowest segregation energy by 0.03 eV on average (3% of the mean size, and at most 0.05 eV), and the change in the work of separation by 0.02 eV on average (2% of the mean size, and at most 0.03 eV). Harder searches on other potentials found a form over 0.05 eV lower, in the bulk or at the boundary, in 1 of 20 random cases, and on the faces in 1 of 20. The wider cells were of NiAl, RuAl and TiN, the searches were in those, ZrN and TaN, and neither had a silicide or an antisite. In MoSi2 and WSi2 a defect's energy can converge slowly with the cell's size. So a weak binding's sign may differ at a lower coverage. For Si sites at this twin the two cells' errors mostly cancel, so the perfect crystal's usual cell is kept. ", "lab_check": "Too few measurements could be compared to pass or fail our segregation energies in conducting compounds. Against the only one, a loosely measured free energy in NiAl, r²SCAN bound the guest too strongly, by 438% of the measured size.", "clean_boundary": {"method": "r²SCAN", "crystal": "C11b", "disorientation_deg": 60.05, "energy_J_m2": 1.623, "excess_volume_A": 0.39, "work_of_separation_J_m2": 3.45, "roomiest_hole_radius_A": 2.3, "roomiest_hole_radius_in_the_bulk_A": 1.73, "repeat_in_coincidence_cells": 1, "found_by": "A search of 1,605 trials on interatomic potentials, ranked by the learned PET-MAD, varied the grains' slide, the boundary's number of atoms and its repeat, at the crystal's composition. r²SCAN relaxed the lowest candidates, and this is the lowest of those that ended soundly, or the simplest that ties with it."}, "in_the_perfect_crystal": [{"form": "in place of Si", "r²SCAN": {"site_without_the_guest": {"neighbours": "9 Si at a mean 2.88 Å and 5 Mo at a mean 2.60 Å", "Voronoi_volume_A3": 13.4}, "guest_to_neighbours_A": {"Si": [2.61, 2.66, 2.66, 2.66, 2.66, 3.17, 3.17, 3.17, 3.17], "Mo": [2.63, 2.66, 2.66, 2.66, 2.66]}, "guest_Voronoi_volume_A3": 13.9, "largest_move_of_the_host_A": 0.05, "guest_Bader_charge_e": 1.32}}], "at_the_boundary": [{"form": "in place of Si, on the plane", "such_places_per_nm2": 9.78, "r²SCAN": {"site_without_the_guest": {"neighbours": "4 Si at a mean 2.48 Å and 4 Mo at a mean 2.62 Å", "Voronoi_volume_A3": 13.9}, "guest_off_that_site_A": 1.38, "guest_to_neighbours_A": {"Si": [2.55, 2.68, 2.68, 2.68, 2.68], "Mo": [2.7, 2.7, 3.01, 3.01]}, "guest_Voronoi_volume_A3": 17.1, "largest_move_of_the_host_A": 2.09, "guest_Bader_charge_e": 1.34, "segregation_energy_eV": -1.28}}, {"form": "in place of Si, 2.8 Å from the plane", "such_places_per_nm2": 9.78, "r²SCAN": {"site_without_the_guest": {"neighbours": "9 Si at a mean 2.86 Å and 5 Mo at a mean 2.64 Å", "Voronoi_volume_A3": 13.7}, "guest_to_neighbours_A": {"Si": [2.6, 2.67, 2.69, 2.69, 2.76, 2.86, 2.86], "Mo": [2.65, 2.66, 2.66, 2.73, 2.77]}, "guest_Voronoi_volume_A3": 14.1, "largest_move_of_the_host_A": 0.1, "guest_Bader_charge_e": 1.31, "segregation_energy_eV": -0.52}}, {"form": "in place of Si, 1.3 Å from the plane (the roomiest site)", "such_places_per_nm2": 9.78, "r²SCAN": {"site_without_the_guest": {"neighbours": "5 Si at a mean 2.65 Å and 5 Mo at a mean 2.66 Å", "Voronoi_volume_A3": 14.5}, "guest_to_neighbours_A": {"Si": [2.64, 2.66, 2.66, 2.7, 2.73], "Mo": [2.64, 2.69, 2.7, 2.7, 2.79]}, "guest_Voronoi_volume_A3": 15.2, "largest_move_of_the_host_A": 0.09, "guest_Bader_charge_e": 1.26, "segregation_energy_eV": -0.34}}, {"form": "in place of Si, 3.6 Å from the plane (the tightest site)", "such_places_per_nm2": 9.78, "r²SCAN": {"site_without_the_guest": {"neighbours": "5 Si at a mean 2.57 Å and 5 Mo at a mean 2.60 Å", "Voronoi_volume_A3": 13.0}, "guest_to_neighbours_A": {"Mo": [2.52, 2.65, 2.66, 2.66, 2.8], "Si": [2.52, 2.53, 2.61, 2.67, 2.67, 2.99, 2.99]}, "guest_Voronoi_volume_A3": 13.5, "largest_move_of_the_host_A": 0.12, "guest_Bader_charge_e": 1.3, "segregation_energy_eV": -0.16}}], "lowest_form": {"segregation_energy_eV": {"r²SCAN": -1.28, "PBEsol": -1.41, "RPBE": -1.3}, "agreement": "The methods agree on the sign. In r²SCAN, PBEsol and RPBE the boundary binds the guest. They span 0.13 eV, or 9% of the largest."}, "cohesion": {"method": "The cell is parted at the weakest cut that was found for the clean boundary (others may be as weak) by 13 Å of vacuum, with a dipole correction, and relaxed. The change in the work of separation is the guest's energy on the faces less that in its lowest form at the boundary (Rice and Wang's measure), so a positive one strengthens it and a negative one embrittles it. This is ideal brittle parting, with no plasticity, and it matters only as far as the guest gathers there. r²SCAN relaxed 3 of the potential's forms on the faces.", "lab_check": "Too few measurements could be compared to pass or fail our changes to cohesion in conducting compounds. r²SCAN had the right sign for 0 of 2 guests that mechanical tests find to strengthen NiAl's boundaries, or for 2 of 2 with the guest left where the cut finds it. No other compound was checked.", "with_the_guest_in_its_lowest_form_on_or_just_under_either_face": {"form": "in place of Si, 1.7 Å beneath the outermost plane of a face that ends in Si", "r²SCAN": {"site_without_the_guest": {"neighbours": "5 Mo at a mean 2.61 Å and 4 Si at a mean 2.61 Å", "Voronoi_volume_A3": 15.4}, "guest_to_neighbours_A": {"Mo": [2.54, 2.68, 2.71, 2.71, 2.9], "Si": [2.59, 2.59, 2.7, 2.76, 3.13, 3.13]}, "guest_Voronoi_volume_A3": 16.7, "largest_move_of_the_host_A": 0.16, "guest_Bader_charge_e": 1.32, "change_in_work_function_eV": -0.05, "segregation_energy_eV": -1.15}, "change_in_work_of_separation_eV_per_guest": {"r²SCAN": 0.13, "PBEsol": 0.24, "RPBE": 0.21}, "at_this_coverage": {"r²SCAN": {"J_m2": 0.03, "percent_of_the_clean_work": 0.7}}, "agreement": "The methods agree on the sign. In r²SCAN, PBEsol and RPBE it raises the work of separation of the boundary. They span 0.11 eV, or 46% of the largest."}, "with_the_guest_left_where_that_cut_finds_it": {"form": "in place of Si, 0.9 Å beneath the outermost plane of a face that ends in Si, though open to the vacuum", "r²SCAN": {"site_without_the_guest": {"neighbours": "4 Si at a mean 2.50 Å and 4 Mo at a mean 2.61 Å", "Voronoi_volume_A3": 15.6}, "guest_off_that_site_A": 0.7, "guest_to_neighbours_A": {"Si": [2.54, 2.61, 2.61, 2.63, 2.99], "Mo": [2.62, 2.8, 2.8, 3.22]}, "largest_move_of_the_host_A": 0.21, "guest_Bader_charge_e": 1.27, "change_in_work_function_eV": -0.02, "segregation_energy_eV": -0.59}, "change_in_work_of_separation_eV_per_guest": {"r²SCAN": 0.69, "PBEsol": 0.73, "RPBE": 0.69}, "at_this_coverage": {"r²SCAN": {"J_m2": 0.14, "percent_of_the_clean_work": 3.9}}, "agreement": "The methods agree on the sign. In r²SCAN, PBEsol and RPBE it raises the work of this parting, which isn't the easiest. They span 0.04 eV, or 5% of the largest."}}, "structure": {"about": "The lowest form at the boundary, relaxed in r²SCAN, in Å, from the guest outwards. The boundary is normal to z.", "cell": [[9.056, 0.0, 0.0], [4.528, 9.035, 0.0], [0.0, 0.0, 28.2]], "atoms": "Ti 0.00 0.00 0.00; Si 0.00 -2.55 0.00; Si -2.24 0.43 1.41; Si -2.24 0.43 -1.41; Si 2.24 0.43 -1.41; Si 2.24 0.43 1.41; Mo 0.00 1.55 2.21; Mo 0.00 1.55 -2.21; Mo -2.38 -1.85 0.00; Mo 2.38 -1.85 0.00; Si 0.00 -0.71 3.40; Si 0.00 -0.71 -3.40; Mo -2.23 2.70 0.00; Mo 2.23 2.70 0.00; Mo 0.00 -3.04 2.25; Mo 0.00 -3.04 -2.25; Si 0.00 3.72 -1.14; Si 0.00 3.72 1.14; Si -2.25 -1.85 2.76; Si -2.26 -1.85 -2.76; Si 2.26 -1.85 -2.76; Si 2.26 -1.85 2.76; Si -2.27 2.66 2.76; Si -2.27 2.66 -2.76; Si 2.27 2.66 -2.76; Si 2.27 2.66 2.76; Mo -2.26 0.40 4.10; Mo 2.26 0.40 -4.10; Mo -2.26 0.40 -4.10; Mo 2.26 0.40 4.10; Si -4.53 -0.80 1.16; Si -4.53 -0.80 -1.16; Si -2.31 -4.06 1.37; Si -2.31 -4.06 -1.37; Si 2.31 -4.06 -1.37; Si 2.31 -4.06 1.37; Si 0.00 1.49 4.77; Si 0.00 1.49 -4.77; Si 0.00 3.77 3.57; Si 0.00 3.77 -3.57; Mo 4.53 1.51 -2.22; Mo 4.53 1.51 2.22; Si 0.00 -3.00 4.82; Si 0.00 -3.00 -4.82; Si -4.53 -0.75 3.57; Si -4.53 -0.75 -3.57; Mo -4.53 -3.00 2.22; Mo -4.53 -3.00 -2.22; Si 4.53 3.69 -1.14; Si 4.53 3.69 1.14; Mo 0.00 -0.73 6.08; Mo 0.00 -0.73 -6.08; Si -2.26 -1.84 5.41; Si 2.26 -1.84 -5.41; Si -2.26 -1.84 -5.41; Si 2.26 -1.84 5.41; Mo -2.26 -4.12 4.11; Mo -2.26 -4.12 -4.11; Mo 2.26 -4.12 -4.11; Mo 2.26 -4.12 4.11; Si -2.27 2.67 5.42; Si 2.27 2.67 -5.42; Si -2.27 2.67 -5.42; Si 2.27 2.67 5.42; Si 4.53 1.52 -4.75; Si 4.53 1.52 4.75; Si 4.53 3.79 -3.55; Si 4.53 3.79 3.55; Si -2.26 0.38 6.71; Si 2.26 0.38 -6.71; Si -2.27 0.38 -6.71; Si 2.27 0.38 6.71; Mo 0.00 3.78 6.09; Mo 0.00 3.78 -6.09; Si -4.53 -3.01 4.76; Si -4.53 -3.01 -4.76; Si 0.00 1.53 7.40; Si 0.00 1.53 -7.40; Mo -4.53 -0.74 6.10; Mo -4.53 -0.74 -6.10; Si 0.00 -2.98 7.41; Si 0.00 -2.98 -7.41; Si -2.26 -4.13 6.71; Si 2.27 -4.13 -6.71; Si -2.27 -4.13 -6.71; Si 2.27 -4.13 6.71; Mo 4.53 3.78 -6.10; Mo 4.53 3.78 6.10; Mo -2.26 -1.86 8.02; Mo 2.26 -1.86 8.02; Mo 2.26 -1.86 -8.02; Mo -2.26 -1.86 -8.02; Si 0.00 -0.75 8.68; Si 0.00 -0.75 -8.68; Mo -2.26 2.65 8.02; Mo 2.26 2.65 -8.02; Mo -2.26 2.65 -8.02; Mo 2.26 2.65 8.02; Si 4.53 1.53 -7.41; Si 4.53 1.53 7.41; Si -4.53 -2.98 7.40; Si -4.53 -2.98 -7.40; Si 0.00 3.77 8.69; Si 0.00 3.77 -8.69; Si -2.26 0.40 9.36; Si 2.26 0.40 9.36; Si 2.26 0.40 -9.36; Si -2.26 0.40 -9.36; Si -4.53 -0.75 8.70; Si -4.53 -0.75 -8.70; Mo 0.00 1.52 10.01; Mo 0.00 1.52 -10.01; Mo 0.00 -3.00 10.01; Mo 0.00 -3.00 -10.01; Si -2.26 -4.12 9.36; Si -2.26 -4.12 -9.36; Si 2.27 -4.12 9.36; Si 2.26 -4.12 -9.36; Si 4.53 3.77 -8.69; Si 4.53 3.77 8.69; Si -2.26 -1.86 10.55; Si 2.26 -1.86 -10.55; Si 2.26 -1.86 10.55; Si -2.26 -1.86 -10.55; Mo 4.53 1.52 -10.01; Mo 4.53 1.52 10.01; Si -2.26 2.66 10.55; Si 2.26 2.66 10.55; Si 2.26 2.66 -10.55; Si -2.26 2.66 -10.55; Si 0.00 -0.74 11.35; Si 0.00 -0.74 -11.36; Mo -4.53 -3.00 10.01; Mo -4.53 -3.00 -10.01; Si 0.00 3.78 11.36; Si 0.00 3.78 -11.36; Mo -2.26 0.39 11.90; Mo 2.26 0.39 -11.90; Mo -2.26 0.39 -11.90; Mo 2.26 0.39 11.90; Si -4.53 -0.74 11.36; Si -4.53 -0.74 -11.36; Si 4.53 3.78 -11.36; Si 4.53 3.78 11.36; Mo -2.26 -4.12 11.90; Mo 2.26 -4.12 11.90; Mo 2.26 -4.12 -11.90; Mo -2.26 -4.12 -11.90; Si 0.00 1.44 -12.76; Si 0.00 1.44 12.76; Si 0.00 -3.08 -12.76; Si 0.00 -3.08 12.76; Si -2.26 -1.80 -12.97; Si -2.26 -1.80 12.97; Si 2.26 -1.80 -12.97; Si 2.26 -1.80 12.97; Si -2.26 2.72 -12.97; Si -2.26 2.72 12.97; Si 2.26 2.72 -12.97; Si 2.26 2.72 12.97; Si 4.53 1.44 -12.76; Si 4.53 1.44 12.76; Si -4.53 -3.08 -12.76; Si -4.53 -3.08 12.76; Mo 0.00 -0.78 -14.10; Mo 0.00 3.73 -14.10; Mo -4.53 -0.78 -14.10; Mo 4.53 3.73 -14.10"}, "run_times": ["relaxations with the learned potential PET-MAD, which propose the guest's sites, 3 runs (81 to 168 atoms): 27 to 270 s each on 16 vCPUs (AMD EPYC, Intel Xeon).", "r²SCAN relaxation, 13 runs (81 to 168 atoms): 65 to 737 s each on 8 vCPUs (AMD EPYC, Intel Xeon).", "r²SCAN single point, with a search for lower electronic states, in the DFT code, 2 runs (81 atoms): 302 to 336 s each on 8 vCPUs (AMD EPYC).", "PBEsol stresses of the perfect crystal, for its lattice, in the DFT code (3 atoms): 20 s on 16 vCPUs (AMD EPYC).", "PBEsol single point, with a search for lower electronic states, in the DFT code, 2 runs (81 atoms): 114 to 169 s each on 8 vCPUs (AMD EPYC).", "RPBE stresses of the perfect crystal, for its lattice, in the DFT code (3 atoms): 19 s on 16 vCPUs (AMD EPYC).", "RPBE single point, with a search for lower electronic states, in the DFT code, 2 runs (81 atoms): 131 to 139 s each on 8 vCPUs (AMD EPYC).", "r²SCAN single point, with a search for lower electronic states, in the DFT code, 6 runs (168 atoms): 45 to 70 s each on one H200.", "r²SCAN single point, with a search for lower electronic states, in the DFT code, 2 runs (168 atoms): 44 to 58 s each on one H100.", "PBEsol single point, with a search for lower electronic states, in the DFT code, 4 runs (168 atoms): 20 to 30 s each on one H200.", "RPBE single point, with a search for lower electronic states, in the DFT code, 2 runs (168 atoms): 22 to 28 s each on one H100.", "PBEsol single point, with a search for lower electronic states, in the DFT code (168 atoms): 32 s on one H100.", "RPBE single point, with a search for lower electronic states, in the DFT code, 3 runs (168 atoms): 27 to 33 s each on one H200."]}